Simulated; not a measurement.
{"formula": "TaNiRuPt", "space_group": "Pmmm", "property": "magnetic moments under pressure", "method": {"name": "r²SCAN, from cells of slightly less and more volume with the shape and atoms relaxed, at 0 K", "program": "dft", "known_error": "In our tests of r²SCAN on three strongly magnetic metals, the net moment's fall with pressure was within 12% of the measured one in two of them, but three times too small in YFe₂, and in 29 crystals whose d ln m/d ln V was 1 or more, another meta-GGA found no magnetic order in half, and typically differed by a factor of two in the rest."}, "notes": ["The values leave out spin–orbit coupling."], "caution": "The crystal's structure or ground state is in some doubt; see the notes after the results.", "structure": {"cell": {"a": 3.709, "b": 3.775, "c": 4.02}, "sites": [["Ta", "1a", 0, 0, 0], ["Ni", "1g", 0, 0.5, 0.5], ["Ru", "1f", 0.5, 0.5, 0], ["Pt", "1d", 0.5, 0, 0.5]], "relaxed_in": "r²SCAN", "starting_structure": "a calculated one from the Alexandria database"}, "values": {"log_moment_slope_with_log_volume": 2.5, "hydrostatic_bulk_modulus_GPa": 273}, "ground_state": {"method": "r²SCAN", "program": "dft", "energy_above_hull_meV_per_atom": 12, "magnetic_order": "ferromagnetic"}, "notes_on_the_results": {"notes": ["With 2% less and more volume (steps of 0.02 in ln V), and the shape and atoms relaxed, in the same magnetic order, the pressure changes by +5.71 and −5.19 GPa, which is a bulk modulus of 273 GPa. Each 1% of volume changes a by 0.28%, b by 0.36% and c by 0.36%.", "The integral of the spin density's size, which is 0.28 μB per atom, changes by −5.06% when squeezed and by +4.96% when stretched, so d ln m/d ln V is 2.50. The net moment changes by −0.023 and +0.021 μB per formula unit.", "The remaining notes are on the crystal's structure and ground state.", "DFT often gives a metal weak moments that the real one lacks, so this one's may not be real."]}, "run_times": {"this_property": ["r²SCAN relaxation in a fixed cell, 6 runs (4 atoms, 3,718 k-points, spin-polarised, 1 step): 14 to 23 s each on 16 vCPUs (AMD EPYC), summing to 1.9 min."]}}